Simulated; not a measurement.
{"formula": "VFeCo", "space_group": "I4mm", "property": "orbital make-up of the electronic states", "method": {"name": "r²SCAN, with Löwdin's projections of the states", "program": "our DFT code", "known_error": "In our tests on 61 crystals, our DFT code and VASP agreed within 0.05 eV on a centre and 1 point on a share nine times in ten, but another choice of orbitals often changes a share by 10 to 60% of itself, and typically moves a centre by 0.1 eV, or by 0.3 for an early metal's d and 0.7 for a metal's p."}, "notes": ["Our DFT code projects the states on free atoms' orbitals, made orthogonal by Löwdin's method, and our own script averages over energy, so counts and shares are approximate.", "A shell's centre is the mean energy of the middle 80% of its filled states, over all its element's atoms, and its marks are the means around their 10% and 90% points. Its count includes its share of the bonds, so a formally empty shell has one too.", "Energies are from the Fermi level, and states are counted down to −12 eV, or −17 for V 3d. A shell may have gaps between its marks, so its centre is a mean and needn't be a level. Weight in a distant band can pull a mark far out, and the centre too.", "Densities of states are of both spins, and are converged to about 5%, except beside narrow peaks and in dips. Those at the Fermi level are averaged over about 0.1 eV, so beside a steep edge they take in its tail.", "The rest of the states lies in shells that aren't named, such as most elements' outer s, or in no orbital, as between the atoms. Most metals' empty p shells aren't projected on, so their neighbours' counts and shares take in part of that weight.", "The remaining notes are on the crystal's structure and ground state.", "r²SCAN puts the magnetic metals Cr, Fe and Co too low in energy beside many of their compounds, so one that has been made can seem unstable, most of all where that element is among its competing phases.", "r²SCAN can give a metal moments that are too large, or that the real one lacks, and can choose the wrong order."], "structure": {"cell": {"a": 2.926, "c": 8.419}, "sites": [["V", "2a", 0, 0, 0], ["Fe", "2a", 0, 0, 0.3328], ["Co", "2a", 0, 0, 0.6697]], "relaxed_in": "r²SCAN", "starting_structure": "a calculated one from the Alexandria database"}, "values": {"filled_shells": {"V 3d": {"electrons_per_atom": 4.0, "centre_eV": -2.43, "lower_mark_eV": -4.5, "upper_mark_eV": -0.5}, "Fe 3d": {"electrons_per_atom": 6.7, "centre_eV": -3.15, "lower_mark_eV": -4.9, "upper_mark_eV": -1.4}, "Co 3d": {"electrons_per_atom": 7.7, "centre_eV": -3.07, "lower_mark_eV": -4.8, "upper_mark_eV": -1.6}}, "states_at_the_fermi_level_per_eV_per_atom": 0.77, "mean_states_per_eV_per_atom_in_ranges_from_the_fermi_level": {"−1.5 to 0 eV": 0.65, "−0.3 to 0 eV": 0.67, "0 to 0.3 eV": 0.88, "0 to 1.5 eV": 1.37}, "shares_at_the_fermi_level_percent": {"V 3d": 40, "Co 3d": 27, "Fe 3d": 24, "the rest": 9}, "states_at_the_fermi_level_per_eV_per_atom_of_its_element": {"V 3d": 0.94, "Fe 3d": 0.55, "Co 3d": 0.62}}, "ground_state": {"method": "r²SCAN", "program": "our DFT code", "energy_above_hull_meV_per_atom": 83, "magnetic_order": "ferrimagnetic"}, "notes_on_the_results": {"notes": ["Within 1.5 eV of the Fermi level the density of states, per eV and atom and averaged over about 0.1 eV, is highest (2.13) at +1.10 eV. Within 1.5 eV of the Fermi level it is lowest (0.50) at −0.45 eV."]}, "run_times": {"this_property": ["Our DFT code, r²SCAN single point with density of states (3 atoms, 13×13×13 k-mesh, 24×24×24 k-mesh for the density of states, spin-polarised): 31 s on 16 vCPUs (Intel Xeon)."]}}